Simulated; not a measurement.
{"material": "amorphous SiO₂/largely crystalline HfO₂ with an oxide layer of 75% Pb and 25% Th", "family": "dipole layers between amorphous silica and largely crystalline hafnia", "design": {"dopant": "Pb", "codopant": "Th", "share": 25}, "added_cations_1e14_per_cm2": {"Pb": 5.44, "Th": 1.81}, "method": "Learned potentials made this structure. NEP89 quenched the two films, and PET-MAD relaxed them, and then, with every mass set to 25 u, melted the middle of the stack at 5000 K, held it at 3200 K for 4.5 ps, cooled it to 1400 K in 9 ps and then to 100 K, and relaxed it. r²SCAN at 500 eV (PAW, Γ point, dipole correction) then relaxed it for up to 12 steps, towards 0.12 eV/Å. Atoms tagged 0 stayed where the potentials put them, and those tagged 2 moved as one body. The undoped stacks' and crystalline oxides' values were calculated beforehand in the DFT code, with the same PAW files. A threshold shift is the vacuum step of a blank, which is the same stack with a layer of HfO₂, less this stack's.", "check_against_measurements": "This method missed its check: for six elements, differences between mean shifts were 0.32 V off, where 0.25 was allowed and predicting no change gives 0.44. That supports a large change's direction, and not its size. The other quantities are unchecked. No measured shift was compared for Pb. No measured shift was compared for Th.", "limits": "There is no silicon channel, gate metal or fixed charge, and the layer was put at the interface by hand. The potentials have no explicit long-range electrostatics. PET-MAD's energies favour large dipoles more than r²SCAN's do, so it probably exaggerates differences between layers. The slab's free faces can set its gap. The melt's height is fixed by an assumed volume for each oxide, which the added thickness mostly repeats.", "note": "This is one small glass. Its step scatters from glass to glass by 0.6 to 1.2 V, depending on the layer, so only the mean of many is a prediction. A state's shares are as the DFT code divides it among the atoms, and another division would give other shares.", "zero_of_the_shifts": "The blank only adds HfO₂ to HfO₂, which should shift nothing, yet its vacuum step lies 0.26 ± 0.05 V from that of the stack with no layer, for an unknown cause. So the zero of these shifts is unsure by about that much, and those from the blank were mostly more negative than the measured ones.", "threshold_shift_of_all_cells_V": {"mean": -0.705, "standard_error": 0.078, "cells": 128, "mean_from_the_stack_with_no_layer": -0.44}, "r2SCAN": {"vacuum_step_hafnia_less_silica_eV": -0.007, "slab_gap_eV": 2.81, "highest_filled_state_shares": {"Si": 0.0, "O": 0.95, "Hf": 0.05, "Th": 0.0, "Pb": 0.0}, "lowest_empty_state_shares": {"Si": 0.02, "O": 0.35, "Hf": 0.01, "Th": 0.02, "Pb": 0.6}, "threshold_shift_V": -1.386, "largest_force_left_eV_per_angstrom": 0.107, "dopants": {"Pb": {"effective_coordination_number": 2.98, "oxygen_bond_angstrom": 2.292, "share_of_its_oxygens_on_Si": 0.33, "share_of_its_oxygens_on_Hf": 0.53}, "Th": {"effective_coordination_number": 5.13, "oxygen_bond_angstrom": 2.288, "share_of_its_oxygens_on_Si": 0.27, "share_of_its_oxygens_on_Hf": 0.55}}, "Si_O_Si_bridges": 45, "oxygens_on_one_Si": 6, "O_O_bonds": 0}, "structure_from_the_learned_potentials": {"cell_angstrom": [10.5, 10.5, 30.0], "elements": "Si O O O O O O O O O Si Si O Si O O O O O Si O O Si Si Si O O Si O O O O O Si Si Si Si O O O Si O Si O O Si O Si O O O O O O O Si Si O O Si O Si Si O O Si O O O O O Si Hf Hf O Hf Hf O O O Hf O Hf O O O O O O O O O O O Hf Hf O O O O O O O O O O O Hf O O O Hf O Hf Hf O Hf O O Hf O Hf Hf O O Hf O O Hf O O Hf Hf O Hf O O O Hf O Hf O O Hf Th Pb O O O Th Pb Pb O O O O Pb O O Pb Pb O", "tags": "010010000000111110100001100110100011110101010110101010110010011000011110111212122212222222211122112221121221121212111212122211122111212111121221111111111111111111", "positions_angstrom": [[1.001, 0.464, 6.374], [0.709, 9.056, 10.094], [0.733, 9.462, 5.747], [10.414, 1.648, 6.032], [2.976, 8.114, 11.124], [9.079, 9.995, 8.711], [3.467, 5.588, 7.586], [7.79, 6.24, 5.386], [2.524, 7.428, 5.76], [0.857, 7.606, 7.698], [3.625, 1.691, 6.837], [9.263, 5.832, 5.968], [9.849, 2.393, 12.227], [4.514, 8.374, 10.756], [7.795, 1.028, 12.779], [7.466, 3.736, 12.298], [6.988, 6.398, 11.721], [1.061, 4.887, 7.935], [1.865, 1.472, 18.806], [0.24, 6.236, 8.328], [2.949, 3.075, 7.324], [9.174, 3.035, 8.065], [0.988, 7.881, 6.096], [7.872, 5.093, 11.481], [3.527, 3.406, 13.864], [4.939, 6.402, 5.437], [7.831, 2.153, 6.007], [0.521, 2.421, 11.103], [10.373, 6.362, 9.85], [4.55, 7.909, 7.518], [4.648, 1.929, 10.258], [6.599, 3.22, 8.065], [0.977, 0.293, 7.979], [2.572, 4.368, 8.198], [8.192, 2.295, 11.91], [0.094, 10.328, 9.249], [0.188, 5.532, 11.194], [7.498, 8.916, 10.526], [10.41, 6.859, 5.376], [5.426, 8.385, 12.098], [3.802, 6.824, 6.552], [7.973, 2.267, 10.27], [9.294, 2.764, 6.442], [7.908, 4.78, 9.871], [5.089, 1.95, 6.17], [7.009, 8.04, 11.835], [3.048, 4.003, 9.731], [7.906, 3.385, 9.042], [0.612, 4.019, 10.741], [3.947, 0.714, 8.071], [0.857, 9.077, 12.628], [9.305, 6.053, 7.592], [0.081, 1.189, 10.152], [6.349, 5.993, 7.547], [3.447, 1.896, 14.499], [3.487, 2.904, 10.859], [7.565, 9.588, 9.041], [6.233, 4.165, 5.611], [1.171, 6.628, 11.848], [6.339, 5.727, 5.941], [6.504, 0.295, 8.816], [4.964, 0.618, 9.309], [1.369, 8.213, 11.367], [2.498, 0.951, 5.926], [7.126, 8.416, 8.022], [6.422, 2.822, 6.478], [9.533, 4.225, 5.716], [9.351, 5.436, 12.064], [5.309, 7.322, 9.782], [2.123, 2.042, 11.359], [4.489, 9.866, 10.177], [5.906, 7.376, 8.253], [1.827, 2.954, 20.422], [8.865, 2.946, 20.416], [5.494, 7.176, 15.206], [8.836, 7.104, 24.196], [3.642, 5.334, 18.934], [1.832, 8.359, 22.611], [2.384, 6.739, 19.534], [1.835, 0.384, 22.806], [3.585, 9.771, 23.095], [5.334, 8.359, 22.613], [7.114, 5.257, 18.767], [0.088, 5.955, 24.619], [3.584, 3.148, 24.566], [8.835, 5.632, 22.81], [0.085, 8.394, 24.568], [5.333, 3.108, 22.61], [7.081, 3.147, 24.565], [7.084, 8.397, 24.571], [3.586, 0.708, 24.62], [0.825, 0.745, 14.241], [5.132, 3.762, 18.694], [7.226, 9.46, 20.904], [3.585, 4.519, 23.095], [0.085, 9.769, 23.098], [3.614, 4.324, 20.85], [5.428, 6.423, 19.029], [0.085, 3.146, 24.564], [7.084, 0.707, 24.624], [1.835, 3.109, 22.61], [8.8, 1.461, 18.882], [0.098, 4.33, 20.95], [3.586, 5.957, 24.622], [10.396, 7.17, 17.785], [8.834, 8.359, 22.613], [5.337, 0.383, 22.806], [0.09, 0.344, 19.134], [9.073, 4.288, 18.837], [5.334, 5.633, 22.806], [0.109, 7.02, 20.723], [7.084, 9.77, 23.1], [0.105, 1.835, 20.614], [1.836, 7.104, 24.193], [5.327, 2.742, 20.488], [7.998, 8.448, 12.996], [7.24, 0.218, 19.354], [8.834, 0.383, 22.81], [3.528, 1.787, 20.695], [5.335, 1.854, 24.193], [7.027, 4.277, 20.657], [8.835, 1.855, 24.195], [5.334, 7.104, 24.196], [7.083, 5.958, 24.62], [1.715, 4.314, 18.843], [3.44, 0.214, 19.273], [5.36, 1.005, 19.089], [0.085, 0.707, 24.62], [1.836, 1.856, 24.193], [7.018, 9.576, 17.576], [0.103, 9.594, 20.967], [1.778, 8.26, 20.584], [7.083, 4.52, 23.095], [3.425, 9.506, 20.874], [0.086, 4.52, 23.094], [3.918, 9.6, 17.63], [3.598, 6.134, 17.061], [6.921, 4.473, 16.842], [8.893, 8.174, 20.632], [1.838, 5.634, 22.803], [8.871, 8.52, 17.219], [3.581, 8.398, 24.565], [8.834, 3.108, 22.611], [0.101, 5.635, 19.247], [9.426, 10.013, 13.63], [3.481, 6.258, 14.818], [4.612, 4.244, 14.755], [10.417, 10.183, 17.157], [9.247, 8.698, 15.301], [5.358, 7.966, 17.292], [1.542, 8.624, 16.85], [2.707, 0.168, 13.231], [1.667, 9.421, 18.946], [9.011, 9.407, 19.078], [7.136, 1.775, 20.75], [2.03, 3.992, 14.09], [1.26, 2.434, 15.614], [7.541, 6.952, 17.131], [3.995, 3.5, 12.27], [7.354, 5.91, 15.108], [5.568, 2.838, 16.564], [8.301, 6.637, 19.62]]}, "structure_after_r2SCAN": {"cell_angstrom": [10.5, 10.5, 30.0], "elements": "Si O O O O O O O O O Si Si O Si O O O O O Si O O Si Si Si O O Si O O O O O Si Si Si Si O O O Si O Si O O Si O Si O O O O O O O Si Si O O Si O Si Si O O Si O O O O O Si Hf Hf O Hf Hf O O O Hf O Hf O O O O O O O O O O O Hf Hf O O O O O O O O O O O Hf O O O Hf O Hf Hf O Hf O O Hf O Hf Hf O O Hf O O Hf O O Hf Hf O Hf O O O Hf O Hf O O Hf Th Pb O O O Th Pb Pb O O O O Pb O O Pb Pb O", "tags": "010010000000111110100001100110100011110101010110101010110010011000011110111212122212222222211122112221121221121212111212122211122111212111121221111111111111111111", "positions_angstrom": [[1.001, 0.464, 6.374], [0.715, 9.095, 10.127], [0.733, 9.462, 5.747], [10.414, 1.648, 6.032], [3.037, 8.11, 11.1], [9.079, 9.995, 8.711], [3.467, 5.588, 7.586], [7.79, 6.24, 5.386], [2.524, 7.428, 5.76], [0.857, 7.606, 7.698], [3.625, 1.691, 6.837], [9.263, 5.832, 5.968], [9.85, 2.424, 12.202], [4.578, 8.397, 10.777], [7.784, 1.072, 12.705], [7.481, 3.787, 12.279], [7.068, 6.468, 11.706], [1.061, 4.887, 7.935], [2.03, 2.477, 18.801], [0.24, 6.236, 8.328], [2.949, 3.075, 7.324], [9.174, 3.035, 8.065], [0.988, 7.881, 6.096], [7.918, 5.139, 11.476], [3.502, 3.822, 13.787], [4.939, 6.402, 5.437], [7.831, 2.153, 6.007], [0.57, 2.469, 11.117], [10.405, 6.368, 9.852], [4.55, 7.909, 7.518], [4.664, 1.97, 10.242], [6.599, 3.22, 8.065], [0.977, 0.293, 7.979], [2.572, 4.368, 8.198], [8.184, 2.356, 11.876], [0.097, 10.348, 9.264], [0.236, 5.586, 11.228], [7.534, 8.96, 10.531], [10.41, 6.859, 5.376], [5.505, 8.421, 12.11], [3.802, 6.824, 6.552], [7.967, 2.272, 10.249], [9.294, 2.764, 6.442], [7.935, 4.787, 9.866], [5.089, 1.95, 6.17], [7.1, 8.106, 11.864], [3.065, 4.04, 9.716], [7.906, 3.385, 9.042], [0.647, 4.066, 10.76], [3.947, 0.714, 8.071], [1.066, 9.236, 12.648], [9.305, 6.053, 7.592], [0.124, 1.213, 10.172], [6.349, 5.993, 7.547], [3.421, 2.356, 14.544], [3.532, 2.975, 10.862], [7.565, 9.588, 9.041], [6.233, 4.165, 5.611], [1.158, 6.741, 11.866], [6.339, 5.727, 5.941], [6.504, 0.295, 8.816], [4.968, 0.64, 9.318], [1.454, 8.304, 11.406], [2.498, 0.951, 5.926], [7.126, 8.416, 8.022], [6.422, 2.822, 6.478], [9.533, 4.225, 5.716], [9.391, 5.457, 12.079], [5.339, 7.338, 9.783], [2.175, 2.11, 11.366], [4.529, 9.894, 10.206], [5.906, 7.376, 8.253], [1.995, 3.961, 20.447], [9.016, 3.964, 20.431], [5.597, 7.91, 15.14], [8.998, 8.174, 24.203], [3.791, 6.335, 18.965], [1.994, 9.428, 22.619], [2.596, 7.796, 19.538], [1.997, 1.454, 22.814], [3.747, 10.84, 23.103], [5.496, 9.428, 22.621], [7.265, 6.26, 18.772], [0.25, 7.024, 24.627], [3.747, 4.217, 24.574], [8.997, 6.702, 22.817], [0.247, 9.464, 24.576], [5.495, 4.178, 22.618], [7.243, 4.216, 24.573], [7.246, 9.466, 24.578], [3.748, 1.777, 24.627], [0.905, 1.03, 14.126], [5.254, 4.766, 18.753], [7.406, 10.52, 20.915], [3.747, 5.589, 23.102], [0.247, 10.839, 23.105], [3.757, 5.353, 20.875], [5.569, 7.442, 18.982], [0.248, 4.216, 24.572], [7.246, 1.777, 24.632], [1.997, 4.179, 22.618], [8.954, 2.473, 18.876], [0.257, 5.358, 20.965], [3.748, 7.026, 24.63], [10.577, 8.107, 17.774], [8.996, 9.428, 22.621], [5.499, 1.453, 22.813], [0.249, 1.365, 19.126], [9.221, 5.334, 18.872], [5.496, 6.703, 22.814], [0.265, 8.059, 20.687], [7.246, 10.839, 23.107], [0.261, 2.857, 20.603], [1.998, 8.174, 24.201], [5.482, 3.75, 20.53], [8.139, 8.522, 12.983], [7.396, 1.221, 19.339], [8.996, 1.452, 22.818], [3.689, 2.798, 20.698], [5.498, 2.924, 24.201], [7.19, 5.32, 20.667], [8.997, 2.924, 24.202], [5.496, 8.174, 24.203], [7.245, 7.027, 24.627], [1.878, 5.326, 18.875], [3.608, 1.22, 19.252], [5.524, 2.027, 19.067], [0.248, 1.777, 24.628], [1.998, 2.926, 24.201], [7.142, 10.449, 17.626], [0.266, 10.641, 20.964], [1.939, 9.299, 20.594], [7.245, 5.59, 23.102], [3.574, 10.553, 20.869], [0.248, 5.59, 23.102], [4.086, 10.551, 17.623], [3.759, 6.981, 17.04], [7.048, 5.313, 16.91], [9.052, 9.212, 20.648], [2.0, 6.704, 22.811], [8.99, 9.391, 17.313], [3.743, 9.467, 24.573], [8.996, 4.178, 22.619], [0.285, 6.626, 19.272], [9.562, 10.249, 13.459], [3.626, 6.885, 14.808], [4.516, 4.79, 14.637], [10.548, 11.103, 17.12], [9.263, 9.42, 15.355], [5.472, 8.872, 17.202], [1.683, 9.584, 16.848], [2.878, 0.454, 13.393], [1.816, 10.426, 18.927], [9.186, 10.426, 19.08], [7.296, 2.798, 20.742], [1.967, 4.327, 13.794], [1.184, 2.856, 15.407], [7.64, 7.831, 17.095], [4.074, 3.648, 12.217], [7.527, 6.718, 15.138], [5.607, 3.726, 16.702], [8.406, 7.756, 19.541]]}, "run_times": ["melt and quench of 2 cells with the learned potential PET-MAD, 64 runs (162 atoms): 2,107 to 6,017 s each on 4 vCPUs (AMD EPYC, Intel Xeon).", "r²SCAN relaxation, 128 runs (162 atoms): 150 to 1,161 s each on 16 vCPUs (AMD EPYC, Intel Xeon).", "HSE06 single point, 4 runs (162 atoms): 513 to 1,019 s each on 16 vCPUs (AMD EPYC, Intel Xeon)."]}